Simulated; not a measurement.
{"formula": "NiPt2Ag", "space_group": "R3m", "property": "optical response and colour of a metal", "method": {"name": "r²SCAN", "program": "dft", "known_error": "In our tests on 21 metals, its reflectance near 633 nm missed the measured one by 4 percentage points in the median, but by 19 to 28 in copper, TiN and AuAl₂, and in an earlier test by 38 in VN."}, "notes": ["The spectrum is that of independent particles, without local fields or spin–orbit coupling. The free electrons' damping isn't calculated, but taken as 0.1 eV. The transitions between bands are smeared by 0.1 eV, and their lifetimes, which would smooth peaks and dips, are left out.", "A reflectance is a flat surface's at normal incidence, and the colour is that of its mirror reflection in daylight. They and ε are means over polarisations. The film is free-standing and has that mean ε, and the sunlight is AM1.5G. The sphere is far smaller than the wavelength, and a value for a range is a mean over photon energy.", "r²SCAN puts the filled d bands of Ag too high, so any transitions from them begin too low, in a true metal by some tenths of an eV. These are the figures of the magnetic order that is given, and can change much with that order. The plasma energy and colour can be far off if the moments are false.", "The lowest plasmon is taken as the first energy at which ε₁ rises through zero with an ε₂ under 2, or under 5 if that zero is sharp. The strongest peak of energy loss can lie far higher. Over 8 eV ε₁ often grazes zero, so the plasmon can be many eV wide, and another zero could have counted. Its energy hasn't been tested against measurement.", "The remaining notes are on the crystal's structure and ground state.", "r²SCAN can give a metal moments that are too large, or that the real one lacks, and can choose the wrong order."], "structure": {"cell": {"a": 2.762, "c": 26.887}, "sites": [["Ni", "3a", 0, 0, 0], ["Pt", "3a", 0, 0, 0.4092], ["Pt", "3a", 0, 0, 0.5907], ["Ag", "3a", 0, 0, 0.8331]], "relaxed_in": "r²SCAN", "starting_structure": "a calculated one from the Alexandria database"}, "values": {"unscreened_plasma_energy_of_free_electrons_eV": 6.93, "least_unscreened_plasma_energy_over_polarisations_eV": 5.36, "polarisation_of_plasmon_and_onset": "across c", "lowest_plasmon_eV": 23.34, "interband_onset_eV": null, "reflectance_percent": {"450 nm": 56, "550 nm": 61, "633 nm": 66, "650 nm": 67}, "permittivity_at_633_nm": {"ε1": -10, "ε2": 16}, "interband_ε2": {"0.5 eV": 60, "0.75 eV": 41, "1 eV": 28, "1.25 eV": 26, "1.5 eV": 21, "2 eV": 16, "3 eV": 12, "5 eV": 5.1}, "plasmonic_quality_−ε1/ε2_at_633_nm": 0.63, "colour_CIELAB": {"L*": 83, "a*": 2, "b*": 5, "C*": 6}, "sunlight_absorbed_by_an_opaque_piece_percent": 30, "daylight_through_a_10_nm_film_percent": 27, "width_of_hyperbolic_range_eV": 0.0, "absorption_of_a_small_sphere_in_water_um2_per_um3": {"400 to 700 nm": 18, "700 to 1350 nm": 3.7}, "mean_interband_ε2_from_800_to_2500_nm": 33}, "ground_state": {"method": "r²SCAN", "program": "dft", "energy_above_hull_meV_per_atom": 26, "magnetic_order": "ferromagnetic"}, "notes_on_the_results": {"notes": ["The free electrons' plasma energy is 6.93 eV (7.6 across c and 5.4 along c). The plasmon is given for light polarised across c, where the crystal conducts best. That polarisation's ε₁ first rises through zero at 6.17 eV, but with an ε₂ of 4.4 that is too damped to count as a plasmon. With such a loss a zero counts only if its width is under a fifth of its energy, and this one's width is more than that energy. The lowest zero that is sharp, or has little loss, is the plasmon at 23.34 eV.", "For light polarised across c, the ε₂ of the transitions between bands is already over 1 at 0.3 eV, the lowest energy that is looked at, so no onset is given. A clear window, in which it stays under 1 just above the plasmon, is looked for only where the plasmon lies under 5 eV.", "At 633 nm, depending on the polarisation, it reflects 68% across c and 62% along c, a contrast of 6 points.", "The absorption of a small sphere of it in water has no strong, clear peak between 0.5 and 5 eV, but rises to 93 μm² per μm³ by 5 eV. The sphere's plasmon needs ε₁ near −3.5 and a small ε₂.", "From 6.18 eV to 6.68 eV, ε₁ is negative for one polarisation and positive for another, and that is the widest of several such stretches. But to count as hyperbolic it has to be larger in size than ε₂ in both, and no such range is 0.05 eV wide. Within that stretch it comes nearest at 6.45 eV, where ε is 0.22 + 4.5i across c and −0.20 + 4.0i along c."]}, "run_times": {"this_property": ["r²SCAN single point with independent-particle optics (4 atoms, 4,624 k-points, 2,312-point k-mesh for the optics, 74 bands, k·p interpolation between the k-points, spin-polarised): 2.5 min on 16 vCPUs (Intel Xeon)."]}}